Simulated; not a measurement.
{"formula": "Ba2NiGa7", "space_group": "P-4m2", "property": "electric field gradients and quadrupole couplings", "method": {"name": "r²SCAN", "program": "dft", "known_error": "In our tests on 74 crystals, 83 quadrupole couplings of various elements lay typically 10% from the measured ones, and within 25% four times in five, though small ones can be far off."}, "notes": ["The gradients are for atoms at rest. Vzz is the tensor's principal value of largest size. A coupling is the size of eQVzz/h, for the isotope's tabulated quadrupole moment Q (Stone, IAEA, INDC(NDS)-0833, 2021). A site's number counts its element's sites in the structure's order."], "caution": "Some of these results are doubtful; see the notes after them.", "values": {"sites": {"Ba": {"Vzz_1e21_V_per_m2": -2.35, "asymmetry": 0.83, "isotope": "137Ba", "quadrupole_coupling_size_MHz": 13.4, "highest_NQR_line_MHz": 7.44}, "Ni": {"Vzz_1e21_V_per_m2": null}, "Ga1": {"Vzz_1e21_V_per_m2": -3.97, "asymmetry": 0.0, "Vzz_axis": "along c", "isotope": "69Ga", "quadrupole_coupling_size_MHz": 16.4, "highest_NQR_line_MHz": 8.2}, "Ga2": {"Vzz_1e21_V_per_m2": -6.36, "asymmetry": 0.0, "Vzz_axis": "along c", "isotope": "69Ga", "quadrupole_coupling_size_MHz": 26.3, "highest_NQR_line_MHz": 13.1}, "Ga3": {"Vzz_1e21_V_per_m2": -5.61, "asymmetry": 0.0, "Vzz_axis": "along c", "isotope": "69Ga", "quadrupole_coupling_size_MHz": 23.2, "highest_NQR_line_MHz": 11.6}, "Ga4": {"Vzz_1e21_V_per_m2": 0.53, "asymmetry": 0.9, "Vzz_axis": "along c (towards a neighbouring Ga)", "isotope": "69Ga", "quadrupole_coupling_size_MHz": 2.17, "highest_NQR_line_MHz": 1.22}, "Ga5": {"Vzz_1e21_V_per_m2": 2.85, "asymmetry": 0.42, "Vzz_axis": "along c (towards a neighbouring Ga)", "isotope": "69Ga", "quadrupole_coupling_size_MHz": 11.8, "highest_NQR_line_MHz": 6.07}}}, "structure": {"cell": {"a": 4.471, "c": 10.762}, "sites": [["Ba", "2g", 0, 0.5, 0.2465], ["Ni", "1a", 0, 0, 0], ["Ga", "1b", 0.5, 0.5, 0], ["Ga", "1c", 0.5, 0.5, 0.5], ["Ga", "1d", 0, 0, 0.5], ["Ga", "2g", 0, 0.5, 0.6328], ["Ga", "2g", 0, 0.5, 0.8862]], "relaxed_in": "r²SCAN", "starting_structure": "a calculated one from the Alexandria database"}, "ground_state": {"method": "r²SCAN", "program": "dft", "energy_above_hull_meV_per_atom": 84, "magnetic_order": "none"}, "notes_on_the_results": {"notes": ["In 10²¹ V/m², Vzz comes out as −0.17 (asymmetry 0.00) at Ni. That isn't given as a value, since it changes much with the k-points.", "At Ga4, a coarser mesh of k-points changes the gradient by 11%.", "By Löwdin's projections, Ga1's p orbital along the axis of Vzz holds 0.76 electrons, and the two across it 0.72 each on average; Ga2's p orbital along the axis of Vzz holds 0.75 electrons, and the two across it 0.60 each on average; Ga3's p orbital along the axis of Vzz holds 0.73 electrons, and the two across it 0.61 each on average. These counts move charge from anions to cations, so they compare only between sites with like neighbours, and to about 0.03 electron. In our tests an imbalance of under 0.2 electron followed the gradient poorly.", "At Ba, a coarser mesh of k-points may change the gradient by up to a quarter, or by 0.04 × 10²¹ V/m² where it is small.", "Where the asymmetry is near 1, Vzz's sign and axis say little."]}, "run_times": {"this_property": ["r²SCAN single point with electric field gradients (10 atoms, 1,960 k-points): 33 s on 16 vCPUs (AMD EPYC).", "r²SCAN single point with electric field gradients (10 atoms, 800 k-points): 66 s on 4 vCPUs (AMD EPYC).", "r²SCAN single point (10 atoms, 384 k-points): 42 s on 4 vCPUs (AMD EPYC).", "Together these used 16 vCPU-minutes."]}}